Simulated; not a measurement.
{"series": "The residual resistivity of RuAl (CsCl type) with Ni on sites of Ru", "what_changes": "their number", "about": "These values are gathered from the members' own records, and the series may have further members that aren't given here. A pair of members is compared in the methods that have both. The methods disagree on it if two put it in opposite orders, each by more than any stated margin, and it's otherwise too close to tell if one is within that margin. Signs are counted likewise. A percentage is null where the mean size is within the margin. Agreement between methods doesn't show that they're right.", "quantities": [{"quantity": "the residual resistivity, in µΩ·cm", "methods_and_checks": ["The Kubo–Greenwood formula on plane-wave DFT in VASP, with our own extrapolation from an added scattering rate η to none, in three random supercells of about 200 sites, with their atoms at rest after relaxations by a learned potential and then PBEsol. The cells' scatter leaves a value unsure by several per cent or more, in all the methods alike, so close members' order is unsure. We didn't calculate whether a crystal would hold so much disorder. We compared about 680 of our results with about 3 defects for each 100 sites, in PBEsol, with the dilute limit by another method and program, which they needn't match exactly. In hosts with ample carriers, about 530 defects with no spin gave a median of 0.99 times that limit, with four fifths between 0.78 and 1.22 times, and all between 0.3 and 2.5. Another 70 weak scatterers, whose limit is under 5 µΩ·cm, gave 0.8 to 2.3 times, and 34 that were run with spin 0.2 to 1.9. In semimetals and other hosts with few carriers, 46 gave 0.1 to 3.3 times. That leaves out the cases that we call unresolved and ten whose guests lay in another place, and no larger amount was compared. The functionals share these errors, so their spread is no bound on them. This method narrowly passed its lab check on crystals. r²SCAN (or PBEsol, for three with moments) was off by a factor of 1.32 on average, where our limit for passing is 1.35, against the measured residual resistivities of 21 crystals with 2 to 26% of vacancies or solutes. It gave 0.6 to 1.3 times the measured value, but 3.5 times for one nitride whose perfect crystal is unstable. It put in the right order all ten pairs that differ only in amount, and whose measured values differ by over 20%. None had interstitials or exchanged atoms, and none was of NiAl, TiN, Ru, Mo, Rh or Ir."], "members": [{"member": "2.8 for each 100 of all its sites, which is 6% of its Ru sites", "r²SCAN": 6.0, "PBEsol": 6.3, "LDA": 6.4}, {"member": "11.8 for each 100 of all its sites, which is 24% of its Ru sites", "r²SCAN": 27.0, "PBEsol": 28.4, "LDA": 28.8}], "agreement": {"margin": 2.0, "all methods": {"on_each_member's_sign": {"agree": 2, "disagree": 0}, "on_each_pair's_order": {"agree": 1, "disagree": 0}}, "PBEsol against r²SCAN": {"on_each_member's_sign": {"agree": 2, "disagree": 0}, "on_each_pair's_order": {"agree": 1, "disagree": 0}, "mean_difference": 0.85, "mean_absolute_difference_as_percent_of_the_mean_size": 5.2, "mean_absolute_difference_in_changes_between_members_as_percent_of_their_mean_size": 5.2}, "LDA against r²SCAN": {"on_each_member's_sign": {"agree": 2, "disagree": 0}, "on_each_pair's_order": {"agree": 1, "disagree": 0}, "mean_difference": 1.1, "mean_absolute_difference_as_percent_of_the_mean_size": 6.7, "mean_absolute_difference_in_changes_between_members_as_percent_of_their_mean_size": 6.7}}}]}